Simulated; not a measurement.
{"formula": "PbF2", "space_group": "Fm-3m", "property": "the electronic and static permittivities, Born charges and optical vibrations at Γ", "method": {"name": "the dielectric response, starting from the crystal as relaxed in revPBE+D3", "program": "our DFT code", "run_in": "revPBE+D3", "as_run": ["Our DFT code calculated the response to a field and the vibrations at Γ by perturbation theory in revPBE+D3, for the relaxed crystal."], "by_quantity": ["birefringence: revPBE+D3, of the electrons alone, at long wavelengths; in size", "refractive index: revPBE+D3, of the electrons alone, at long wavelengths"], "in_general": "Perturbation theory gives the electronic permittivity and, except in most magnets, the Born charges. Where it can't take the ground state's functional, another stands in. Harmonic vibrations give the ions' part. Against measurements, r²SCAN's electronic permittivity was typically 5% off (HSE06's 2%), at worst 31% high or 66% low, and the top frequency 3%. Across 120 crystals, r²SCAN's static permittivity was typically 4% off below 20, and 21% above. Our DFT code gives the electrons' response and force constants. A repeat uses VASP. Our own scripts take slopes where runs give only forces or Berry phases, impose symmetry and sum rules, find the modes, and apply Gonze and Lee's formulas."}, "notes": ["Our DFT code calculated the response to a field and the vibrations at Γ by perturbation theory in revPBE+D3, for the relaxed crystal."], "values": {"electronic_permittivity": 3.25, "static_permittivity": 32.7, "refractive_index": 1.804, "birefringence": 0, "lowest_optical_vibration_at_Γ_in_cm⁻¹": 99, "highest_vibration_at_Γ_without_the_longitudinal_shift_in_cm⁻¹": 242, "highest_vibration_at_Γ_with_the_longitudinal_shift_in_cm⁻¹": 312}, "structure": {"cell": {"a": 6}, "sites": [["Pb", "4a", 0, 0, 0], ["F", "8c", 0.25, 0.25, 0.25]], "relaxed_in": "revPBE+D3", "starting_structure": "a measured one from the Crystallography Open Database"}, "notes_on_the_results": {"notes": ["Electronic permittivity ε∞, with the ions held: 3.25. Well below the gap and above the vibrations, the mean gives a refractive index of 1.804.", "Born charges in e, as means over directions: Pb +3.17, F −1.59.", "Static permittivity, with the ions free and the cell held: 32.7. The ions' part comes from the vibration at 99 cm⁻¹, whose kinetic energy is 85% F and 15% Pb.", "Optical vibrations at Γ, without the longitudinal shift, in cm⁻¹: 99* (×3), 242 (×3). Those marked * are infrared-active. The lowest one's kinetic energy is 85% F and 15% Pb, and the highest one's 100% F. With the field that a long polar wave brings, the highest frequency in any direction is 312 cm⁻¹, and that vibration's kinetic energy is 85% F and 15% Pb."]}, "run_times": {"this_calculation": ["Our DFT code, revPBE+D3 DFPT Γ-point phonons, permittivity and Born charges with their ground state (3 atoms, 6×6×6 k-mesh): 8 s on 4 vCPUs (Intel Xeon)."]}}